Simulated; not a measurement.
{"formula": "MgRh2Sn", "space_group": "P4/mmm", "property": "orbital make-up of the electronic states", "method": {"name": "r²SCAN, with Löwdin's projections of the states", "program": "our DFT code", "known_error": "In our tests on 61 crystals, our DFT code and VASP agreed within 0.05 eV on a centre and 1 point on a share nine times in ten, but another choice of orbitals often changes a share by 10 to 60% of itself, and typically moves a centre by 0.1 eV, or by 0.3 for an early metal's d and 0.7 for a metal's p."}, "notes": ["Our DFT code projects the states on free atoms' orbitals, made orthogonal by Löwdin's method, and our own script averages over energy, so counts and shares are approximate.", "A shell's centre is the mean energy of the middle 80% of its filled states, over all its element's atoms, and its marks are the means around their 10% and 90% points. Its count includes its share of the bonds, so a formally empty shell has one too.", "Energies are from the Fermi level, and states are counted down to −12 eV, or −17 for Sn 5s and Sn 5p. A shell may have gaps between its marks, so its centre is a mean and needn't be a level. Weight in a distant band can pull a mark far out, and the centre too.", "Densities of states are of both spins, and are converged to about 5%, except beside narrow peaks and in dips. Those at the Fermi level are averaged over about 0.1 eV, so beside a steep edge they take in its tail.", "The rest of the states lies in shells that aren't named, such as most elements' outer s, or in no orbital, as between the atoms. Most metals' empty p shells aren't projected on, so their neighbours' counts and shares take in part of that weight.", "These states are calculated without spin–orbit coupling, which would split Sn 5p."], "structure": {"cell": {"a": 4.354, "c": 3.285}, "sites": [["Mg", "1a", 0, 0, 0], ["Rh", "2e", 0, 0.5, 0.5], ["Sn", "1c", 0.5, 0.5, 0]], "relaxed_in": "r²SCAN", "starting_structure": "a calculated one from the Open Quantum Materials Database"}, "values": {"filled_shells": {"Rh 4d": {"electrons_per_atom": 8.7, "centre_eV": -2.58, "lower_mark_eV": -4.5, "upper_mark_eV": -1.2}, "Sn 5s": {"electrons_per_atom": 1.3, "centre_eV": -8.79, "lower_mark_eV": -10.2, "upper_mark_eV": -5.0}, "Sn 5p": {"electrons_per_atom": 2.8, "centre_eV": -4.28, "lower_mark_eV": -6.5, "upper_mark_eV": -1.5}}, "states_at_the_fermi_level_per_eV_per_atom": 0.26, "mean_states_per_eV_per_atom_in_ranges_from_the_fermi_level": {"−1.5 to 0 eV": 0.53, "−0.3 to 0 eV": 0.35, "0 to 0.3 eV": 0.24, "0 to 1.5 eV": 0.4}, "shares_at_the_fermi_level_percent": {"Rh 4d": 64, "Sn 5p": 19, "Sn 5s": 4, "the rest": 12}, "states_at_the_fermi_level_per_eV_per_atom_of_its_element": {"Rh 4d": 0.33, "Sn 5s": 0.042, "Sn 5p": 0.2}}, "ground_state": {"method": "r²SCAN", "program": "our DFT code", "energy_above_hull_meV_per_atom": 32, "magnetic_order": "none"}, "notes_on_the_results": {"notes": ["Within 1.5 eV of the Fermi level the density of states, per eV and atom and averaged over about 0.1 eV, is highest (1.41) at the lower end of that range. Within 1.5 eV of the Fermi level it is lowest (0.23) at +0.10 eV.", "The remaining notes are on the crystal's structure and ground state.", "The crystal lies 32 meV per atom above another structure of this formula, one from the Materials Project in space group Fm-3m."]}, "run_times": {"this_property": ["Our DFT code, r²SCAN single point with density of states (4 atoms, 704 k-points, 4,500-point k-mesh for the density of states): 33 s on 4 vCPUs (Intel Xeon)."]}}